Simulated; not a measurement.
{"formula": "Au3In2Si", "space_group": "Cmcm", "property": "plasma frequency and Fermi velocity", "method": {"name": "r²SCAN", "program": "The DFT code and BoltzTraP2 26.3.1", "known_error": "In our tests on 28 metals, its plasma frequencies missed the measured ones by 13% in the median and were mostly too high, most of all in the magnets Fe and FeSn, at 1.7 and 2.6 times the measured."}, "notes": ["BoltzTraP2 interpolated the bands from 6732 irreducible k-points. The sums over the Fermi surface are at 300 K, without spin–orbit coupling. The plasma frequency is Drude's, unscreened. All electrons are taken to have one mean free path λ, which isn't calculated. Correlations that make electrons heavier are left out."], "structure": {"cell": {"a": 12.469, "b": 6.955, "c": 5.658}, "sites": [["Au", "4a", 0, 0, 0], ["Au", "8e", 0.3632, 0, 0], ["In", "8g", 0.1812, 0.1514, 0.25], ["Si", "4c", 0, 0.689, 0.25]], "relaxed_in": "r²SCAN", "starting_structure": "a calculated one from the Alexandria database"}, "values": {"plasma_frequency_eV": 5.6, "rms_fermi_velocity_1e5_m_per_s": 9.54, "resistivity_times_mean_free_path_1e-16_ohm_m2": 15.9, "lowest_plasma_frequency_eV": 5.39, "highest_plasma_frequency_eV": 5.89, "resistivity_times_mean_free_path_along_best_axis_1e-16_ohm_m2": 14.9, "resistivity_times_mean_free_path_along_worst_axis_1e-16_ohm_m2": 17.7}, "ground_state": {"method": "r²SCAN", "program": "dft", "energy_above_hull_meV_per_atom": 40, "magnetic_order": "none"}, "notes_on_the_results": {"notes": ["The plasma frequency is 5.89 eV along b, 5.50 along c and 5.39 along a, with a root mean square of 5.60. On their own k-mesh, these sums have 0.27 states per eV and atom at the Fermi level.", "The resistivity times λ is 14.9 × 10⁻¹⁶ Ω m² along b, 15.4 along c and 17.7 along a, with a harmonic mean of 15.9."]}, "run_times": {"this_property": ["r²SCAN single point with band energies, 18 runs (12 atoms, 192 k-points): from 11 s (bands at 68 k-points) to 52 s (bands at 1,122 k-points) on 16 vCPUs, summing to 10 min.", "BoltzTraP2, band interpolation and Boltzmann transport, 5 runs (12 atoms, 6 bands): from 13 s (68 irreducible k-points) to 65 s (2,592 irreducible k-points) on 4 vCPUs (AMD EPYC), summing to 2.2 min.", "BoltzTraP2, band interpolation and Boltzmann transport (12 atoms, 6 bands, 6,732 irreducible k-points): 2.9 min on 32 vCPUs (AMD EPYC).", "Together these used 4.3 vCPU-hours."]}}